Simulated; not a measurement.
{"formula": "Ni4ZnAl5", "space_group": "P4/mmm", "property": "Bader charges", "method": {"name": "r²SCAN, with Bader's analysis of the density", "program": "our DFT code", "known_error": "In our tests on over 100 crystals, our DFT code's and VASP's mean charges of an element differed by 0.01 e in the median, and by about 0.3 e at most, in perchlorates, where our DFT code's match a calculation with all the electrons."}, "notes": ["Sites are numbered by element in the order of the structure's list, and are given only where an element's atoms differ by 0.05 e or more.", "A Bader charge is not an oxidation state: in a salt it's usually smaller, and in an alloy it also counts how the atoms share the space.", "Our own script averages the atoms' charges, and gives any maximum of the density on a bond between two like atoms of a non-metal or metalloid to those atoms.", "Electrons between the atoms, as in an electride, count as an atom's unless the density has a maximum there."], "structure": {"cell": {"a": 2.885, "c": 14.826}, "sites": [["Ni", "2g", 0, 0, 0.2094], ["Ni", "2g", 0, 0, 0.4042], ["Zn", "1a", 0, 0, 0], ["Al", "1d", 0.5, 0.5, 0.5], ["Al", "2h", 0.5, 0.5, 0.1191], ["Al", "2h", 0.5, 0.5, 0.309]], "relaxed_in": "r²SCAN", "starting_structure": "a calculated one from the Alexandria database"}, "values": {"mean_charges_e": {"Ni": -1.95, "Zn": -0.82, "Al": 1.72}, "charges_of_unlike_sites_e": {"Ni1": -2.0, "Ni2": -1.89, "Al1": 1.86, "Al2": 1.54, "Al3": 1.84}, "mean_basin_volumes_Å3": {"Ni": 18.1, "Zn": 17.5, "Al": 6.7}}, "ground_state": {"method": "r²SCAN", "program": "our DFT code", "energy_above_hull_meV_per_atom": 83, "magnetic_order": "none"}, "run_times": {"this_property": ["Our DFT code, r²SCAN single point with Bader charges (10 atoms, 864 k-points): 49 s on 4 vCPUs (Intel Xeon)."]}}